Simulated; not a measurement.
{"formula": "Sr2Bi2O2S3", "space_group": "C2/m", "property": "point defect", "of": {"defect": "N on O's site"}, "method": {"name": "r²SCAN supercell at one k-point, searched from several starting structures in PBEsol, corrected for its size, and set against HSE06's band edges", "program": "VASP 6.6.1, with our DFT code for the band edges and the permittivity, and pydefect 0.10.1 for the correction", "known_error": "Twenty-four acceptors' levels were 0.26 eV from measured ones on average, and mostly too deep, and localised holes were up to 0.8 eV too deep; formation energies were 0.5 eV off for Schottky and Frenkel pairs, nearly all in halides, and a like calculation of neutral oxygen vacancies was 0.8 eV off."}, "notes": ["Charges from +3 to −1 were calculated, in a supercell of 54 atoms whose images lie 10.0 Å apart. There, at one mean-value k-point, away from Γ, VASP relaxed 18 defect structures with PBEsol, and then, with r²SCAN, the best at each charge that the defect held. A relaxation stops, often at its first step in the second functional, once it is predicted to gain under 4 meV more in the first or 8 meV in the second, and that gain is counted. One that runs out of steps may have up to 50 meV left. The size correction (after Kumagai and Oba) uses a static permittivity of 12 to 109 by axis.", "N₂ and O₂ are taken as no richer than at 1000 K and 1 bar, and all else is at 0 K.", "Only the nearest neighbours are listed, so longer bonds may be left out.", "The remaining notes are on the crystal's structure and ground state.", "Without spin–orbit coupling, the gap in r²SCAN of a compound of Pb, Bi or Po can be far wider than the real one, as it is in PbTe and Bi₂Te₃.", "With spin–orbit coupling a gap in r²SCAN is usually too narrow, so it needn't be nearer the real one than the gap without."], "caution": "Some of these results are doubtful; see the notes after them.", "structure": {"cell": {"a": 13.143, "b": 3.981, "c": 9.514, "beta": 124.19}, "sites": [["Sr", "4i", 0.0981, 0, 0.3913], ["Bi", "4i", 0.3079, 0, 0.8642], ["O", "4i", 0.313, 0, 0.6509], ["S", "2a", 0, 0, 0], ["S", "4i", 0.3705, 0, 0.2865]], "relaxed_in": "r²SCAN", "starting_structure": "a calculated one, made by putting other elements into a structure from the Materials Project or the Crystallography Open Database and relaxing it with the learned potential PET-OMat"}, "values": {"host_band_gap_eV": 2.08, "stable_charges": [3, 0, -1], "transition_levels": [{"charges": "+3/0", "above_valence_band_eV": 0.21, "below_conduction_band_eV": 1.86}, {"charges": "0/-1", "above_valence_band_eV": 0.56, "below_conduction_band_eV": 1.51, "kind": "hole localised at the defect"}], "formation_energy_with_fermi_level_at_valence_band_top_eV": {"+3": 3.05, "+2": 3.48, "+1": 4.06, "0": 3.69, "-1": 4.26}, "formation_energy_with_fermi_level_in_mid_gap_eV": 3.22, "growth_for_these_energies": {"favours_the_defect": "most", "chemical_potentials_from_elements_at_0_K_eV": {"N": -1.03, "O": -2.41}, "in_equilibrium_with": ["elemental Bi", "N₂ gas at 1000 K and 1 bar", "solid SrS from the Materials Project", "solid Sr₄Bi₆S₁₃ (structure by analogy)"]}, "unpaired_electrons": {"+3": 0, "0": 1, "-1": 0}, "capture_of_a_carrier": {"charge_before": 0, "captures": "electron", "zero_phonon_line_eV": 1.51, "relaxation_energy_eV": 0.65, "mean_phonon_energy_meV": 28, "huang_rhys_factor": 23.3, "classical_barrier_to_nonradiative_capture_eV": 0.29, "emission_peak_if_radiative_eV": 0.87, "emission_width_at_300_K_eV": 0.45}}, "ground_state": {"method": "r²SCAN", "program": "our DFT code", "energy_above_hull_meV_per_atom": 0, "magnetic_order": "none"}, "notes_on_the_results": {"notes": ["Aligned by the mean electrostatic potential, HSE06's valence-band top lies 0.25 eV below r²SCAN's, and its conduction-band bottom 0.04 eV above r²SCAN's, whose gap is 1.78 eV with the supercell's settings. These values leave out spin–orbit coupling, which narrows the ground state's gap by 0.47 eV. Unless it is said below, a deep level stays put while those edges move, so its depth changes by that edge's shift.", "The level (+3/0) takes more than one electron at once (negative U), and there the charge +2 lies 0.22 eV higher and +1 lies 0.58 eV higher. At the level (0/−1) the hole is localised on a single N (one with 1 Bi and 3 Sr neighbours). Its energy is taken from the orbital that it empties, in the distorted cell with that orbital filled, since r²SCAN would spread it out, and moves with the valence-band top from r²SCAN to HSE06.", "At a charge of −1, it has 1 Bi at 2.01 Å and 3 Sr at 2.44 to 2.48 Å, where O had 1 Bi at 2.07 Å and 3 Sr at 2.45 to 2.50 Å. At a charge of +3, it has 1 Bi at 2.01 Å and 3 Sr at 2.47 to 2.52 Å, where O had 1 Bi at 2.07 Å and 3 Sr at 2.45 to 2.50 Å, and 4 S atoms have moved 0.7 to 0.8 Å off their sites, and two S have formed a bond of 2.14 Å. At a charge of 0 the defect has the localised hole. 67% of its orbital is on one N, with 8% on one S nearby. The N's bond to Bi, of 2.01 Å, lengthens by 0.10 Å, and its 3 bonds to Sr, of 2.44 to 2.48 Å, lengthen by 0.08 Å.", "At a charge of +1 it or the atoms near it can rearrange, but the best such structure that was found misses being stable by 0.58 eV where it comes nearest: it has 1 O at 1.48 Å, 1 Bi at 2.23 Å and 3 Sr at 2.49 to 2.63 Å, where O had 1 Bi at 2.07 Å and 3 Sr at 2.45 to 2.50 Å, and lies 0.6 Å off the site, and one O atom has moved 1.1 Å towards the defect's site.", "At a charge of 0 the defect can capture an electron from the conduction-band bottom, which frees 1.51 eV. The atoms then move, by 3.4 amu^½ Å in mass-weighted distance, and give 0.65 eV to phonons, so the emission peaks at 0.87 eV. Of that relaxation, 0.22 eV is the correction for the cell's size, mostly for the ions' polarisation beyond it. The motion and its forces are only those within the cell. By the forces that set off that motion, the phonons' mean energy is 28 meV, and so the Huang–Rhys factor is 23. That makes the band 0.32 eV wide at half its height in the cold, and 0.45 eV at 300 K. The two states' parabolas cross 0.29 eV up, which is the classical barrier to capture without light. Any error in HSE06's gap passes into these energies. Stiff modes rule the phonons' mean energy, so the Huang–Rhys factor is a lower bound. In our tests in GaN, this method's emission peaks were 0.15 to 0.9 eV too low.", "That near the valence-band top, and at so high a charge, (+3/0) may not lie in the gap at all, given the error of the correction for the cell's size."]}, "run_times": {"this_property": ["Our DFT code, r²SCAN single point (9 atoms, 48 k-points): 7 s on 4 vCPUs (AMD EPYC).", "Our DFT code, HSE06 single point with band energies (9 atoms, 54 k-points, bands at 4 k-points): 1.7 min on 16 vCPUs (Intel Xeon).", "Our DFT code, r²SCAN single point with band energies (9 atoms, 108 k-points, bands at 4 k-points): 9 s on 4 vCPUs (Intel Xeon 6975P-C).", "Our DFT code, r²SCAN DFPT Γ-point phonons, permittivity and Born charges with their ground state (9 atoms, 81 k-points, further k-points of its own for the field's response): 54 s on 16 vCPUs (AMD EPYC).", "Our DFT code, r²SCAN DFPT Γ-point phonons with their ground state (9 atoms, 300 k-points): 41 s on 16 vCPUs (AMD EPYC).", "pydefect, finite-size charge corrections, 24 runs: 2 to 3 s each on 4 vCPUs, summing to 52 s.", "Its runs, timed or not, include those on the perfect crystal, and any on an element, but not those behind its hull of competing phases."]}}